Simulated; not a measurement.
{"formula": "Cu2InGaS4", "space_group": "I-4", "property": "orbital make-up of the electronic states", "method": {"name": "r²SCAN, with Löwdin's projections of the states", "program": "our DFT code", "known_error": "In our tests on 61 crystals, our DFT code and VASP agreed within 0.05 eV on a centre and 1 point on a share nine times in ten, but another choice of orbitals often changes a share by 10 to 60% of itself, and typically moves a centre by 0.1 eV, or by 0.3 for an early metal's d and 0.7 for a metal's p."}, "notes": ["Our DFT code projects the states on free atoms' orbitals, made orthogonal by Löwdin's method, and our own script averages over energy, so counts and shares are approximate.", "A shell's centre is the mean energy of the middle 80% of its filled states, over all its element's atoms, and its marks are the means around their 10% and 90% points. Its count includes its share of the bonds, so a formally empty shell has one too.", "Energies are from the valence-band top, and states are counted down to −12 eV, or −17 for In 5s, In 5p, Ga 4s, Ga 4p and S 3p. A shell may have gaps between its marks, so its centre is a mean and needn't be a level. Weight in a distant band can pull a mark far out, and the centre too.", "The shares of the highest filled and the lowest empty state are means over any states that are degenerate with them. Those within 0.3 eV can differ, since a flatter band nearby can outweigh that state.", "These states are calculated without spin–orbit coupling, which would split In 5p.", "The remaining notes are on the crystal's structure and ground state.", "r²SCAN puts Cu's and Ag's filled d levels too high, so such a compound's gap is typically 0.6 to 1.1 eV too narrow, and can close."], "caution": "Some of these results are doubtful; see the notes after them.", "structure": {"cell": {"a": 5.416, "c": 10.839}, "sites": [["Cu", "2a", 0, 0, 0], ["Cu", "2c", 0, 0.5, 0.25], ["In", "2b", 0, 0, 0.5], ["Ga", "2d", 0, 0.5, 0.75], ["S", "8g", 0.2342, 0.2363, 0.8685]], "relaxed_in": "r²SCAN", "starting_structure": "a calculated one from the Open Quantum Materials Database"}, "values": {"filled_shells": {"Cu 3d": {"electrons_per_atom": 9.8, "centre_eV": -1.72, "lower_mark_eV": -3.9, "upper_mark_eV": -0.7}, "In 5s": {"electrons_per_atom": 1.0, "centre_eV": -7.24, "lower_mark_eV": -14.1, "upper_mark_eV": -3.1}, "In 5p": {"electrons_per_atom": 1.5, "centre_eV": null, "lower_mark_eV": null, "upper_mark_eV": -2.0}, "Ga 4s": {"electrons_per_atom": 1.0, "centre_eV": -8.54, "lower_mark_eV": -14.6, "upper_mark_eV": -4.1}, "Ga 4p": {"electrons_per_atom": 1.7, "centre_eV": null, "lower_mark_eV": null, "upper_mark_eV": -2.4}, "S 3p": {"electrons_per_atom": 4.7, "centre_eV": -4.16, "lower_mark_eV": -6.5, "upper_mark_eV": -1.3}}, "shares_within_0.3_eV_of_the_valence_band_top_percent": {"Cu 3d": 53, "S 3p": 42, "Ga 4p": 1, "In 5p": 1, "the rest": 3}, "shares_within_0.3_eV_of_the_conduction_band_bottom_percent": {"In 5s": 21, "S 3p": 20, "Ga 4s": 11, "Cu 3d": 3, "the rest": 44}, "shares_of_the_highest_filled_state_percent": {"Cu 3d": 51, "S 3p": 46, "the rest": 2}, "shares_of_the_lowest_empty_state_percent": {"In 5s": 22, "Ga 4s": 13, "S 3p": 12, "Cu 3d": 1, "the rest": 52}}, "ground_state": {"method": "r²SCAN", "program": "our DFT code", "energy_above_hull_meV_per_atom": 4, "magnetic_order": "none"}, "notes_on_the_results": {"notes": ["Part of In 5p lies far down, among the s bands, which pull its lower mark down to −14.2 eV, and can pull its centre too, which comes out at −6.72 eV, so neither is given as a value.", "Part of Ga 4p lies far down, among the s bands, which pull its lower mark down to −14.1 eV, and can pull its centre too, which comes out at −7.28 eV, so neither is given as a value.", "The rest of the states lies in shells that aren't named, such as most elements' outer s, or in no orbital, as between the atoms. At the conduction-band bottom it is so large that the named shells are a poor description. Most metals' empty p shells aren't projected on, so their neighbours' counts and shares take in part of that weight."]}, "run_times": {"this_property": ["Our DFT code, r²SCAN single point with density of states (8 atoms, 6×6×6 k-mesh, 12×12×12 k-mesh for the density of states): 11 s on 16 vCPUs (AMD EPYC)."]}}